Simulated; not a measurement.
{"formula": "NiPt12Ga3", "space_group": "P4/mmm", "property": "Bader charges", "method": {"name": "r²SCAN, with Bader's analysis of the density", "program": "our DFT code", "known_error": "In our tests on over 100 crystals, our DFT code's and VASP's mean charges of an element differed by 0.01 e in the median, and by about 0.3 e at most, in perchlorates, where our DFT code's match a calculation with all the electrons."}, "notes": ["Sites are numbered by element in the order of the structure's list, and are given only where an element's atoms differ by 0.05 e or more.", "A Bader charge is not an oxidation state: in a salt it's usually smaller, and in an alloy it also counts how the atoms share the space.", "Our own script averages the atoms' charges, and gives any maximum of the density on a bond between two like atoms of a non-metal or metalloid to those atoms.", "Electrons between the atoms, as in an electride, count as an atom's unless the density has a maximum there.", "The values leave out spin–orbit coupling.", "The remaining notes are on the crystal's structure and ground state.", "r²SCAN can give a metal moments that are too large, or that the real one lacks, and can choose the wrong order."], "values": {"mean_charges_e": {"Ni": 0.59, "Pt": -0.3, "Ga": 1.0}, "charges_of_unlike_sites_e": {"Pt1": -0.18, "Pt2": -0.34, "Pt3": -0.33, "Pt4": -0.26, "Pt5": -0.34}, "mean_basin_volumes_Å3": {"Ni": 9.9, "Pt": 16.3, "Ga": 10.2}}, "structure": {"cell": {"a": 3.903, "c": 15.539}, "sites": [["Ni", "1a", 0, 0, 0], ["Pt", "1c", 0.5, 0.5, 0], ["Pt", "1d", 0.5, 0.5, 0.5], ["Pt", "2h", 0.5, 0.5, 0.248], ["Pt", "4i", 0, 0.5, 0.1223], ["Pt", "4i", 0, 0.5, 0.3739], ["Ga", "1b", 0, 0, 0.5], ["Ga", "2g", 0, 0, 0.2494]], "relaxed_in": "r²SCAN", "starting_structure": "a calculated one from the Alexandria database"}, "ground_state": {"method": "r²SCAN", "program": "our DFT code", "energy_above_hull_meV_per_atom": 36, "magnetic_order": "antiferromagnetic"}, "run_times": {"this_property": ["Our DFT code, r²SCAN single point with Bader charges (32 atoms, 324 k-points, spin-polarised): 4.7 min on 16 vCPUs (Intel Xeon)."]}}